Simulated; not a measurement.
{"formula": "ZrMn3B2", "space_group": "P6/mmm", "property": "magnetic ground state among collinear orders", "method": {"name": "r²SCAN", "program": "dft", "known_error": "On metals of V to Ni other than oxides and halides in our tests, it told rightly whether a magnet has a net moment or is an antiferromagnet in 82 of 96, made strong magnets' net moments 14% too large on average, and gave moments to 13 of 22 that have no magnetic order. Its competing phases and elements may have used any of our builds. Put on one zero, their energies agreed within 0.13 meV per atom in nine of ten, but about one magnetic run in fifty ended in another state."}, "notes": ["The moments are spins alone, and a site's is that within a sphere whose radius is about 0.4 of its atom's shortest bond.", "Moments that are too large can reverse the polarisation's sign, as they do in iron.", "In our tests r²SCAN made most magnetic metals' net moments too large, a few by over half. A weak moment can be several times too large, and even a large one may not be real."], "caution": "Some of these results are doubtful; see the notes after them.", "structure": {"cell": {"a": 5.027, "c": 3.117}, "sites": [["Zr", "1a", 0, 0, 0], ["Mn", "3g", 0.5, 0, 0.5], ["B", "2c", "1/3", "2/3", 0]], "relaxed_in": "r²SCAN", "starting_structure": "a calculated one from the Alexandria database"}, "values": {"magnetic_order": "ferromagnetic", "kind_of_order_is_decided_in_this_method": true, "net_moment_μB_per_formula_unit": 5.74, "magnetisation_T": 0.98, "site_moments_μB": {"Zr": -0.38, "Mn": 2.09, "B": -0.17}, "spin_polarisation_at_fermi_level_percent": -35, "list_of_orders": [{"order": "parallel spins", "energy_meV_per_magnetic_atom": 0}, {"order": "spins opposed in none of the Mn–Mn pairs at 2.51 Å and half at 3.12 Å", "energy_meV_per_magnetic_atom": 32}, {"order": "spins opposed in none of the Mn–Mn pairs at 2.51 Å and all at 3.12 Å", "energy_meV_per_magnetic_atom": 36}, {"order": "spins opposed in 1/3 of the Mn–Mn pairs at 2.51 Å and none at 3.12 Å", "energy_meV_per_magnetic_atom": 72}]}, "ground_state": {"method": "r²SCAN", "program": "dft", "energy_above_hull_meV_per_atom": 152}, "notes_on_the_results": {"notes": ["By their coarse meshes of k-points, the list's energies can be several meV off.", "The polarisation is averaged over about 0.1 eV, and is negative since it favours the minority spin.", "Another structure of this formula, one built by analogy in space group R-3m, lies 6 meV per atom below the crystal.", "The opposed moments on Zr are too small to count in the order's name, and over 0.5 μB they would make it ferrimagnetic.", "This is the lowest state found from 16 collinear starts. The list's distances and energies, per Mn, are from rougher runs with fewer k-points, on the structure relaxed from parallel spins. With the two compared states relaxed and with the full k-points, the best other state (spins opposed in none of the pairs at 2.51 Å and all at 3.12 Å) lies 17.6 meV per Mn higher. The list leaves out further states, from +122 up.", "The best other state, which lay at +36 meV per Mn in the rougher runs, has relaxed into a structure that differs from the ground state's by a strain of up to 3.5%. A start with parallel spins that is relaxed from there reaches no clearly lower form."]}}